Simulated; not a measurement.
{"formula": "MgRu6P4", "space_group": "P-6m2", "property": "phonon-limited electrical resistivity", "method": {"name": "Harmonic phonons and their coupling to the electrons by linear response in r²SCAN, without spin–orbit coupling, and then the Boltzmann equation, whose result our own script scales to the converged plasma energy", "program": "dft", "known_error": "In our tests it gave 0.35 to 1.6 times the measured resistivities of 37 compounds, and typically 0.85 times."}, "notes": ["The mesh of phonons stands for a supercell 14 Å wide. The electrons' smearing of 0.4 eV, with which the phonons were calculated, can hide a weak charge-density wave. For the sums over the Fermi surface, the phonons and their coupling were interpolated onto a much denser mesh.", "The resistivity that is given without an axis is the inverse of the conductivity's mean over directions, the mean free path is a mean too, and the plasma energy a root mean square.", "In our tests on 20 superconductors, λ in r²SCAN was typically 1.5 times the value inferred from experiment."], "structure": {"cell": {"a": 6.981, "c": 3.536}, "sites": [["Mg", "1a", 0, 0, 0], ["Ru", "3j", 0.5379, 0.4621, 0], ["Ru", "3k", 0.1955, 0.8045, 0.5], ["P", "1c", "1/3", "2/3", 0], ["P", "3k", 0.8147, 0.1853, 0.5]], "relaxed_in": "r²SCAN", "starting_structure": "a calculated one, made by putting other elements into a structure from the Materials Project or the Crystallography Open Database and relaxing it with the learned potential PET-OMat"}, "values": {"resistivity_300K_microohm_cm": 44, "resistivity_by_axis_300K_microohm_cm": {"a": 55, "c": 32}, "resistivity_rise_300K_percent_per_K": 0.37, "resistivity_77K_microohm_cm": 6.8, "resistivity_of_8nm_wire_along_best_of_three_axes_300K_microohm_cm": 38, "current_weighted_mean_free_path_300K_nm": 4.6, "drude_lifetime_300K_fs": 9.9, "electronic_thermal_conductivity_by_wiedemann_franz_300K_W_per_m_K": 17, "plasma_energy_eV": 3.4, "plasma_energy_by_axis_eV": {"a": 2.9, "c": 4.2}, "root_mean_square_fermi_speed_1e6_m_per_s": 0.39, "states_of_both_spins_at_fermi_level_per_eV_per_atom": 0.38, "electron_phonon_coupling_lambda": 0.41, "transport_electron_phonon_coupling": 0.44, "phonon_energy_below_which_half_of_the_transport_coupling_lies_meV": 17, "phonon_energy_below_which_half_of_the_resistivity_at_77K_lies_meV": 11}, "ground_state": {"method": "r²SCAN", "program": "dft", "energy_above_hull_meV_per_atom": 0, "magnetic_order": "none"}, "notes_on_the_results": {"notes": ["In μΩ cm, the resistivity is 1207 times the transport coupling, λ_tr, over the square of the plasma energy in eV, times 0.94 for how fully 300 K excites the phonons, and times 0.98 for the rest: the current favours the states that scatter least, and the bands change within kT of the Fermi level. The rise with temperature and the value at 77 K are by Ziman's formula, which at 77 K lay 10 to 80% above the full Boltzmann equation in our tests.", "The wire is a square one along c, the best of three directions at right angles, whose walls scatter every electron diffusely. Wires in other directions may differ: in our two tests on cubic metals, they gave up to 7% more in NiAl, and about twice as much in ReO₃.", "The mean free path isn't scaled to the converged plasma energy, and its convergence with the mesh for the Fermi surface wasn't checked. With an eighth of the points on the mesh for the Fermi surface, the resistivity comes out 2% lower, and changes by up to 2% along single directions, and the wire's differs by 2%. The full mesh's density of states is within 3% of the converged one. The phonons' own mesh wasn't refined."]}, "run_times": {"this_property": ["r²SCAN single point, 2 runs (11 atoms): 10 s (112 k-points) and 21 s (686 k-points) on 4 vCPUs (Intel Xeon).", "r²SCAN relaxation (11 atoms, 297 k-points, 5 steps): 39 s on 4 vCPUs (Intel Xeon).", "r²SCAN DFPT electron–phonon coupling with its ground state, Boltzmann resistivity and Eliashberg equations (11 atoms, 128 k-points, 16-point q-mesh, 3,456-point fine k- and q-mesh): 12 min on 60 vCPUs (Intel Xeon).", "Together these used 12 vCPU-hours."]}}